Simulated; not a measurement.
{"formula": "Lu2BiGaS6", "space_group": "P2_1/m", "property": "electric field gradients and quadrupole couplings", "method": {"name": "r²SCAN+rVV10", "program": "dft", "known_error": "In our tests on 74 crystals, 83 quadrupole couplings of various elements lay typically 10% from the measured ones, and within 25% four times in five, though small ones can be far off."}, "notes": ["The gradients are for atoms at rest. Vzz is the tensor's principal value of largest size. A coupling is the size of eQVzz/h, for the isotope's tabulated quadrupole moment Q (Stone, IAEA, INDC(NDS)-0833, 2021, and for Bi arXiv:2503.19488). A site's number counts its element's sites in the structure's order. The gradients are calculated with harder PAW data than usual, which can change the gradients at elements other than Bi by about a tenth.", "Spin–orbit coupling is left out, which can move the gradients at and beside Lu and Bi. In our tests it moved some heavy elements' by next to nothing, and Bi's in Bi₂Se₃ by over half.", "The remaining notes are on the crystal's structure and ground state.", "Without spin–orbit coupling, the gap in r²SCAN+rVV10 of a compound of Pb, Bi or Po can be far wider than the real one, as it is in PbTe and Bi₂Te₃.", "With spin–orbit coupling a gap in r²SCAN+rVV10 is usually too narrow, so it needn't be nearer the real one than the gap without."], "caution": "Some of these results are doubtful; see the notes after them.", "values": {"sites": {"Lu1": {"Vzz_1e21_V_per_m2": 2.9, "asymmetry": 0.16, "isotope": "175Lu", "quadrupole_coupling_size_MHz": 245, "highest_NQR_line_MHz": 52.3}, "Lu2": {"Vzz_1e21_V_per_m2": 6.56, "asymmetry": 0.09, "isotope": "175Lu", "quadrupole_coupling_size_MHz": 554, "highest_NQR_line_MHz": 119}, "Bi": {"Vzz_1e21_V_per_m2": 17.7, "asymmetry": 0.99, "isotope": "209Bi", "quadrupole_coupling_size_MHz": 180, "highest_NQR_line_MHz": 27.5}, "Ga": {"Vzz_1e21_V_per_m2": 3.93, "asymmetry": 0.78, "isotope": "69Ga", "quadrupole_coupling_size_MHz": 16.3, "highest_NQR_line_MHz": 8.92}, "S1": {"Vzz_1e21_V_per_m2": 7.14, "asymmetry": 0.27, "isotope": "33S", "quadrupole_coupling_size_MHz": 12.0, "highest_NQR_line_MHz": 6.06}, "S2": {"Vzz_1e21_V_per_m2": 10.6, "asymmetry": 0.83, "isotope": "33S", "quadrupole_coupling_size_MHz": 17.8, "highest_NQR_line_MHz": 9.84}, "S3": {"Vzz_1e21_V_per_m2": -11.1, "asymmetry": 0.3, "isotope": "33S", "quadrupole_coupling_size_MHz": 18.6, "highest_NQR_line_MHz": 9.45}, "S4": {"Vzz_1e21_V_per_m2": 7.42, "asymmetry": 0.3, "isotope": "33S", "quadrupole_coupling_size_MHz": 12.4, "highest_NQR_line_MHz": 6.32}, "S5": {"Vzz_1e21_V_per_m2": -1.51, "asymmetry": 0.95, "isotope": "33S", "quadrupole_coupling_size_MHz": 2.54, "highest_NQR_line_MHz": 1.45}, "S6": {"Vzz_1e21_V_per_m2": 10.3, "asymmetry": 0.06, "isotope": "33S", "quadrupole_coupling_size_MHz": 17.3, "highest_NQR_line_MHz": 8.68}}}, "structure": {"cell": {"a": 11.271, "b": 3.831, "c": 12.481, "beta": 116.41}, "sites": [["Lu", "2e", 0.0549, 0.25, 0.1454], ["Lu", "2e", 0.2585, 0.25, 0.7251], ["Bi", "2e", 0.4111, 0.25, 0.1154], ["Ga", "2e", 0.8266, 0.25, 0.5982], ["S", "2e", 0.0375, 0.25, 0.7622], ["S", "2e", 0.2683, 0.25, 0.3665], ["S", "2e", 0.4928, 0.25, 0.7222], ["S", "2e", 0.6419, 0.25, 0.1044], ["S", "2e", 0.8435, 0.25, 0.9346], ["S", "2e", 0.8465, 0.25, 0.4288]], "relaxed_in": "r²SCAN+rVV10", "starting_structure": "a calculated one from the Open Quantum Materials Database"}, "ground_state": {"method": "r²SCAN+rVV10", "program": "dft", "energy_above_hull_meV_per_atom": 14, "magnetic_order": "none"}, "notes_on_the_results": {"notes": ["By Löwdin's projections, Bi's p orbital along the axis of Vzz holds 0.67 electrons, and the two across it 0.73 each on average. These counts move charge from anions to cations, so they compare only between sites with like neighbours, and to about 0.03 electron. In our tests an imbalance of under 0.2 electron followed the gradient poorly.", "Where the asymmetry is near 1, Vzz's sign and axis say little."]}, "run_times": {"this_property": ["r²SCAN+rVV10 single point with electric field gradients (20 atoms, 84 k-points, 800 eV cutoff): 1.9 min on 16 vCPUs (Intel Xeon).", "r²SCAN+rVV10 single point (20 atoms, 84 k-points): 32 s on 16 vCPUs (Intel Xeon).", "Together these used 39 vCPU-minutes."]}}